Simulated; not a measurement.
{"formula": "Sb2Te3", "space_group": "C2/m", "property": "refractive index and optical absorption", "method": {"name": "r²SCAN+rVV10 by independent particles, moved to HSE06's gap, without excitons, local fields, phonons or spin–orbit coupling", "program": "dft", "known_error": "In our tests on 54 crystals with direct gaps over 1.2 eV, it missed the refractive index measured below the gap by 3% on average, while Abbe numbers were about a quarter too high, and absorption near the edge was often only half the measured."}, "notes": ["Local fields would lower the index and the absorption most for light polarised perpendicular to its chains. If p, d or f levels of Sb and Te form a band edge, spin–orbit coupling mixes them, which can shrink the spread between polarisations.", "Coordinates of k are in the reciprocal axes of the conventional cell.", "The remaining notes are on the crystal's structure and ground state.", "A crystal with this formula and space group has been made, but this one began from another, predicted structure, and needn't have the same arrangement of atoms.", "The ground state's two gaps alone don't show whether spin–orbit coupling has inverted the bands.", "Without spin–orbit coupling, a narrow gap in r²SCAN+rVV10 of a compound of Sb, Te, Hg or Tl can be too wide as well as too narrow.", "With spin–orbit coupling a gap in r²SCAN+rVV10 is usually too narrow, unless the bands are inverted, so it needn't be nearer the real one than the gap without."], "caution": "Some of these results are doubtful; see the notes after them.", "values": {"refractive_index_at_long_wavelengths": 5.22, "electronic_permittivity": 27.3, "refractive_index_at_589_nm": 5.56, "refractive_index_at_589_nm_by_polarisation": {"along b": 5.23, "at 22° from c": 5.18, "at 28° from a": 6.44}, "birefringence_at_long_wavelengths": 0.645, "birefringence_at_589_nm": 1.26, "abbe_number": null, "onset_of_direct_absorption_at_1_per_μm_eV": 0.89, "onset_above_band_gap_eV": 0.3, "onset_of_direct_absorption_at_10_per_μm_eV": 1.19, "direct_absorption_at_589_nm_per_μm": 88, "efficiency_of_an_ideal_solar_cell_0.5_μm_thick_by_direct_absorption_percent": 15.0}, "measured": ["Measured on Sb2Te3 (R-3m): electronic permittivity 51 (in the basal plane, 300 K, infrared reflectance).", "Measured on Sb2Te3 (R-3m): electronic permittivity 32.5 (along c).", "Measured on Sb2Te3 (trigonal, R-3m): refractive index 9."], "structure": {"cell": {"a": 15.027, "b": 4.264, "c": 10.442, "beta": 95.76}, "sites": [["Sb", "4i", 0.1138, 0, 0.4514], ["Sb", "4i", 0.3021, 0, 0.8606], ["Te", "4i", 0.1225, 0, 0.9608], ["Te", "4i", 0.2798, 0, 0.3412], ["Te", "4i", 0.4718, 0, 0.7117]], "relaxed_in": "r²SCAN+rVV10", "starting_structure": "a calculated one from the Alexandria database"}, "ground_state": {"method": "r²SCAN+rVV10", "program": "dft", "energy_above_hull_meV_per_atom": 0, "magnetic_order": "none"}, "notes_on_the_results": {"notes": ["Every transition is moved up by 0.23 eV, which makes the least direct gap 0.78 eV, as in HSE06. The band gap in HSE06 is 0.58 eV, and without phonons nothing is absorbed between the two.", "The transition across r²SCAN+rVV10's least direct gap, at a point near k = (1, 0.17, 0), is allowed: its Kane energy 2|p|²/m is 1.01 eV, as a mean over polarisations.", "Some polarisation reaches 1 per μm at 0.82 eV, and at 1.00 eV all of them do, a spread of 0.18 eV. The first polarisation lies at 15° from a and the last along b, 90° apart.", "Up to 8 eV, the mean ε₂, smoothed, has peaks of 44 at 2.1 eV and 5.4 at 7.5 eV.", "Light of 589 nm lies above the direct gap, so the index there is the real part of a complex one, which we haven't tested and which can change fast with the wavelength. The mean index doesn't rise from 656 nm to 486, where it is 6.04 and 3.99, so it has no Abbe number.", "Sunlight (AM1.5G) offers 63.2 mA/cm² above the band gap of 0.58 eV, of which a film 500 nm thick on a mirror, with no reflection at its front, absorbs 52.6 by direct transitions. With only the radiative loss of a perfect absorber with that gap, a film's efficiency would be 15.0%.", "Spin–orbit coupling, which is left out, narrows the least direct gap by 0.21 eV, and may move the onsets by as much. A solar cell's efficiency could be far from this one.", "The onsets share the error of HSE06's gap. In our tests on 27 semiconductors to which it gave under 1 eV, HSE06 missed the measured gap by 0.2 eV on average."]}, "run_times": {"this_property": ["HSE06 single point with band energies (10 atoms, 60 k-points, bands at 11 k-points): 68 s on 16 vCPUs (AMD EPYC).", "r²SCAN+rVV10 single point with independent-particle optics, 2 runs (10 atoms, 108 k-points): 58 s (1 k-point for the optics, 17 empty bands) and 24 min (58 empty bands) on 4 vCPUs (AMD EPYC).", "Together these used 2.0 vCPU-hours."]}}